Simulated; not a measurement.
{"formula": "Sr2NiIn2", "space_group": "C2/m", "property": "plasma frequency and Fermi velocity", "method": {"name": "r²SCAN", "program": "The DFT code and BoltzTraP2 26.3.1", "known_error": "In our tests on 28 metals, its plasma frequencies missed the measured ones by 13% in the median and were mostly too high, most of all in the magnets Fe and FeSn, at 1.7 and 2.6 times the measured."}, "notes": ["BoltzTraP2 interpolated the bands from 1566 irreducible k-points. The sums over the Fermi surface are at 300 K, without spin–orbit coupling. The plasma frequency is Drude's, unscreened. All electrons are taken to have one mean free path λ, which isn't calculated. Correlations that make electrons heavier are left out."], "structure": {"cell": {"a": 12.153, "b": 4.341, "c": 12.003, "beta": 115.13}, "sites": [["Sr", "4i", 0.0091, 0, 0.16], ["Sr", "4i", 0.1941, 0, 0.6202], ["Ni", "4i", 0.3095, 0, 0.1709], ["In", "4i", 0.3042, 0, 0.9395], ["In", "4i", 0.4838, 0, 0.6218]], "relaxed_in": "r²SCAN", "starting_structure": "a calculated one from the Alexandria database"}, "values": {"plasma_frequency_eV": 3.16, "rms_fermi_velocity_1e5_m_per_s": 4.44, "resistivity_times_mean_free_path_1e-16_ohm_m2": 23.6, "lowest_plasma_frequency_eV": 1.75, "highest_plasma_frequency_eV": 4.54, "resistivity_times_mean_free_path_along_best_axis_1e-16_ohm_m2": 12.2, "resistivity_times_mean_free_path_along_worst_axis_1e-16_ohm_m2": 62.8}, "ground_state": {"method": "r²SCAN", "program": "dft", "energy_above_hull_meV_per_atom": 81, "magnetic_order": "none"}, "notes_on_the_results": {"notes": ["The plasma frequency is 4.54 eV along b, 2.50 at 18° from the normal to the ab plane and 1.75 at 18° from a, with a root mean square of 3.16. On their own k-mesh, these sums have 0.56 states per eV and atom at the Fermi level.", "The resistivity times λ is 12.2 × 10⁻¹⁶ Ω m² along b, 34.3 at 16° from the normal to the ab plane and 62.8 at 16° from a, with a harmonic mean of 23.6."]}, "run_times": {"this_property": ["r²SCAN single point with band energies, 7 runs (10 atoms, 180 k-points): from 13 s (bands at 82 k-points) to 51 s (bands at 1,566 k-points) on 16 vCPUs (AMD EPYC), summing to 3.6 min.", "BoltzTraP2, band interpolation and Boltzmann transport, 4 runs (10 atoms, 7 bands): from 3 s (82 irreducible k-points) to 13 s (1,566 irreducible k-points) on 4 vCPUs (AMD EPYC), summing to 23 s.", "Together these used 60 vCPU-minutes."]}}